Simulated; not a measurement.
{"formula": "Ca2Mg2Cu3", "space_group": "C2/m", "property": "relaxed structure and formation energy", "method": {"name": "r²SCAN", "program": "dft", "known_error": "On alloys and other crystals with few anions or none in our tests, it missed measured formation enthalpies by 0.05 eV per atom and volumes by 1.5% on average. Its competing phases and elements may have used any of our builds. Put on one zero, their energies agreed within 0.13 meV per atom in nine of ten, but about one magnetic run in fifty ended in another state."}, "notes": ["A learned potential took the relaxation's first steps, and DFT finished it. No distortion of lower symmetry was looked for, except any that an order of spins or orbitals brings, so the crystal may be unstable against one.", "The hull is built from a list of measured and predicted phases of these elements, in the same method. Most of those were relaxed by a learned potential and then loosely by DFT, which in a few left the potential's cell as it was.", "In our tests the cohesive energies of 22 transition metals missed by 0.4 eV per atom on average, and a compound carries its elements' errors in proportion.", "The states at the Fermi level are averaged over about 0.1 eV.", "A label such as Ca1 counts that element's sites, in the structure's order.", "The formation energy is relative to fcc Ca, hcp Mg and fcc Cu.", "Our list of phases has no other structure of this formula, so none was compared."], "values": {"formation_energy_eV_per_atom": -0.05, "energy_above_hull_meV_per_atom": 72, "cohesive_energy_eV_per_atom": 2.8, "band_gap_eV": 0.0, "states_at_fermi_level_per_eV_per_atom": 0.48, "unenhanced_sommerfeld_coefficient_mJ_per_K2_per_mol_of_atoms": 1.12, "density_g_per_cm3": 3.47, "volume_Å3_per_atom": 21.83, "magnetic_order": "none", "dimensions_of_bonding": 3, "is_polar": false, "nearest_neighbours_Å": {"Cu–Cu": 2.34, "Mg–Cu": 2.59, "Ca–Cu": 2.8}, "neighbours": {"Ca1": "5 Cu at 2.80 to 3.14 Å, 5 Mg (2 at 3.39, 1 at 3.57 and 2 at 3.72 Å) and 2 Ca at 3.72 Å", "Ca2": "5 Cu (1 at 2.88, 1 at 2.96 and 3 at 3.03 Å), 4 Mg (2 at 3.34 and 2 at 3.57 Å) and 2 Ca at 3.72 Å", "Mg1": "5 Cu at 2.59 Å, 2 Mg at 3.10 and 3.13 Å and 5 Ca (2 at 3.34, 2 at 3.39 and 1 at 3.57 Å) [distorted icosahedron]", "Mg2": "7 Cu at 2.78 to 3.00 Å and 3 Mg (1 at 3.10, 1 at 3.13 and 1 at 3.37 Å)", "Cu1": "2 Cu at 2.34 and 2.91 Å, 6 Mg (2 at 2.59, 2 at 2.93 and 2 at 3.00 Å) and 2 Ca at 3.03 and 3.08 Å", "Cu2": "2 Cu at 2.51 Å (117° apart), 3 Mg (1 at 2.78 and 2 at 2.91 Å) and 4 Ca (1 at 2.88, 2 at 3.03 and 1 at 3.14 Å)", "Cu3": "3 Mg at 2.59 Å, 3 Cu (2 at 2.61 and 1 at 2.91 Å) and 4 Ca (1 at 2.80, 1 at 2.96 and 2 at 3.13 Å)"}, "lowest_mixture_of_other_formulas": [{"formula": "CaMg2Cu9", "space_group": "P6_3/mmc", "share_of_atoms": 0.381, "formation_energy_eV_per_atom": -0.123, "structure_is_from": "OQMD"}, {"formula": "CaMg2", "space_group": "P6_3/mmc", "share_of_atoms": 0.333, "formation_energy_eV_per_atom": -0.131, "structure_is_from": "the Materials Project"}, {"formula": "CaCu", "space_group": "P2_1/m", "share_of_atoms": 0.286, "formation_energy_eV_per_atom": -0.108, "structure_is_from": "the Materials Project"}], "energy_above_that_mixture_meV_per_atom": 72}, "structure": {"cell": {"a": 15.829, "b": 4.283, "c": 11.951, "beta": 131.02}, "sites": [["Ca", "4i", 0.0496, 0, 0.3661], ["Ca", "4i", 0.3113, 0, 0.2492], ["Mg", "4i", 0.3303, 0, 0.7133], ["Mg", "4i", 0.4114, 0, 0.0326], ["Cu", "4i", 0.0727, 0, 0.1291], ["Cu", "4i", 0.1977, 0, 0.9382], ["Cu", "4i", 0.2608, 0, 0.4479]], "relaxed_in": "r²SCAN", "before_relaxation": {"source": "a calculated one from the Alexandria database", "space_group": "C2/m", "cell": {"a": 15.838, "b": 4.315, "c": 11.906, "beta": 130.34}, "sites": [["Ca", "4i", 0.0511, 0, 0.3691], ["Ca", "4i", 0.3143, 0, 0.2493], ["Mg", "4i", 0.3287, 0, 0.7139], ["Mg", "4i", 0.4117, 0, 0.0358], ["Cu", "4i", 0.0743, 0, 0.1297], ["Cu", "4i", 0.1931, 0, 0.9345], ["Cu", "4i", 0.2633, 0, 0.4482]]}}, "notes_on_the_results": {"notes": ["No lower state came from starting with parallel spins."]}, "run_times": {"relaxation_and_ground_state": ["The learned potential PET-MAD, first guess at the structure, which DFT may not use (14 atoms): 12 s on 4 vCPUs (Intel Xeon).", "r²SCAN single point, 2 runs (14 atoms): 24 s (120 k-points, light settings) and 82 s (36 k-points, spin-polarised) on 4 vCPUs (Intel Xeon).", "r²SCAN single point, 3 runs (14 atoms): from 12 s (120 k-points, spin-polarised, light settings) to 20 s (300 k-points) on 16 vCPUs, summing to 46 s.", "r²SCAN relaxation (14 atoms, 135 k-points, 6 steps): 17 s on 16 vCPUs (AMD EPYC).", "r²SCAN single point with band energies (14 atoms, 160 k-points, bands at 225 k-points): 21 s on 16 vCPUs (AMD EPYC).", "Together these used 30 vCPU-minutes."]}}